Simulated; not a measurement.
{"formula": "BaMnO4", "space_group": "P2_12_12_1", "property": "orbital make-up of the electronic states", "method": {"name": "r²SCAN+U (U = 1.7 eV on Mn), with Löwdin's projections of the states", "program": "our DFT code", "known_error": "In our tests on eleven compounds of Cr to Ni, VASP's U, which acts on other orbitals than our DFT code's, gave the d states 1 to 9 points more of the valence edge, in one made the lowest empty state another band's, and moved the d states' centre up by up to 0.4 eV and the anion's p down by up to 0.6 in the five where those were compared, while another choice of orbitals often changes a share by 10 to 60% of itself."}, "notes": ["Our DFT code projects the states on free atoms' orbitals, made orthogonal by Löwdin's method, and our own script averages over energy, so counts and shares are approximate.", "A shell's centre is the mean energy of the middle 80% of its filled states, over all its element's atoms, and its marks are the means around their 10% and 90% points. Its count includes its share of the bonds, so a formally empty shell has one too.", "What a shell has below the lowest energy that is counted, as in the 2s bands of N, O and F, is left out, so its count can be short.", "Energies are from the valence-band top, and states are counted down to −12 eV, or −17 for Ba 5p. A shell may have gaps between its marks, so its centre is a mean and needn't be a level. Weight in a distant band can pull a mark far out, and the centre too.", "The U lowers the filled states of the shell that it acts on and raises the empty ones, so these figures depend on its size.", "The shares of the highest filled and the lowest empty state are means over any states that are degenerate with them. Those within 0.3 eV can differ, since a flatter band nearby can outweigh that state.", "The rest of the states lies in shells that aren't named, such as most elements' outer s, or in no orbital, as between the atoms. Most metals' empty p shells aren't projected on, so their neighbours' counts and shares take in part of that weight.", "The empty d shell of Ba is projected on for the shares, and not for the counts.", "The d shell of Ba is wide enough to take in part of the neighbours' states, so its weight in the filled states can be too high.", "These states are calculated without spin–orbit coupling, which would split Ba 5p.", "The remaining notes are on the crystal's structure and ground state.", "In our tests on oxides, the gap in r²SCAN with a U missed measured ones by 0.5 eV on average, and was about as often too wide as too narrow.", "r²SCAN+U can choose the wrong magnetic order, or give one to a crystal that really has none.", "With a U, an order of the d orbitals can distort a crystal far more than it really does."], "caution": "The crystal's structure or ground state is in some doubt; see the notes after the results.", "structure": {"cell": {"a": 5.485, "b": 7.324, "c": 9.106}, "sites": [["Ba", "4a", 0.248, 0.0969, 0.183], ["Mn", "4a", 0.2477, 0.4424, 0.5574], ["O", "4a", 0.0079, 0.4299, 0.0803], ["O", "4a", 0.0078, 0.5729, 0.5856], ["O", "4a", 0.2428, 0.372, 0.3882], ["O", "4a", 0.2472, 0.2823, 0.6814]], "relaxed_in": "r²SCAN+U (U = 1.7 eV on Mn)", "starting_structure": "a calculated one from the Materials Project"}, "values": {"filled_shells": {"Ba 5p": {"electrons_per_atom": 5.9, "centre_eV": -11.23, "lower_mark_eV": -11.3, "upper_mark_eV": -10.4}, "Mn 3d": {"electrons_per_atom": 4.8, "centre_eV": -5.15, "lower_mark_eV": -6.0, "upper_mark_eV": -2.6}, "O 2p": {"electrons_per_atom": 4.8, "centre_eV": -3.33, "lower_mark_eV": -5.4, "upper_mark_eV": -1.6}}, "shares_within_0.3_eV_of_the_valence_band_top_percent": {"O 2p": 59, "Mn 3d": 36, "Ba 5d": 3, "the rest": 3}, "shares_within_0.3_eV_of_the_conduction_band_bottom_percent": {"O 2p": 49, "Mn 3d": 46, "Ba 5d": 3, "the rest": 3}, "shares_of_the_highest_filled_state_percent": {"O 2p": 60, "Mn 3d": 35, "Ba 5d": 3, "the rest": 2}, "shares_of_the_lowest_empty_state_percent": {"O 2p": 47, "Mn 3d": 47, "Ba 5d": 5, "the rest": 2}, "other_spins_edge_below_the_valence_band_top_eV": 1.38, "other_spins_edge_above_the_conduction_band_bottom_eV": 0.98, "top_and_bottom_have_opposite_spins": false}, "ground_state": {"method": "r²SCAN+U", "program": "our DFT code", "energy_above_hull_meV_per_atom": 69, "magnetic_order": "ferromagnetic"}, "notes_on_the_results": {"notes": ["The highest energy at which Ba 5p holds most of the states is −10.94 eV, and the next band begins 4.75 eV above that.", "The remaining notes are on the crystal's structure and ground state.", "The crystal's relaxation began in space group Pnma with 24 atoms in the primitive cell, and didn't keep that symmetry.", "The electrons with a U may settle in several states, and this is the lowest that a search found in this cell."]}, "run_times": {"this_property": ["Our DFT code, r²SCAN+U single point with density of states, 2 runs (24 atoms, 96 k-points, 480-point k-mesh for the density of states, spin-polarised): 4.2 min each on 16 vCPUs (AMD EPYC).", "Of these, the runs added for the analysis of the shells (methods run: r²SCAN+U) used 66 vCPU-minutes.", "Of these, the runs added for the analysis of the band edges (methods run: r²SCAN+U) used 67 vCPU-minutes.", "A calculation may also rest on runs that weren't added for it."]}}